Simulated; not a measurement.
{"what": "Decomposition of BH3 in the gas", "formula": "BH3", "about": "The first step by which one uncharged molecule falls into two, in the gas, which competes with atomic layer deposition. Routes of several steps, chains of radicals, reactions between molecules and those on surfaces weren't searched, and any of them can be far faster. The molecule is a precursor, a co-reactant or a possible by-product of a cycle that deposits a conductor, and may never have been made. Formulas show which atoms are joined, and no multiple bonds.", "method": {"program": "The DFT code, in Gaussian basis sets, with all electrons and scalar relativity (X2C), but for the values that are marked as in plane waves.", "search": "The learned potential OrbMol-v2 searched each species' shapes, conformers and spins. It also ranked the breaking of every bond outside a ring, and the usual eliminations, in which an atom or group moves through a ring of up to six to another that then leaves. It sought the saddles of up to six with low products. DFT followed the loss of each ligand from a metal, and what the potential found likeliest of the rest. Retro-ene steps, those that break two bonds of a ring, and most within one alkyl group weren't searched.", "structures": "The lowest few forms of each low spin, and the saddles, were relaxed in PBE0-D3(BJ), which also gave the harmonic vibrations. That used x2c-TZVPPall on C and H, and the energies' basis on other atoms.", "energies": "Single points on those structures, each with a search for lower electronic states, in x2c-TZVPPall (quadruple zeta from K on) with added diffuse functions, and with no counterpoise correction. Open shells are unrestricted, and so is a singlet where that lowers it. Each species has the spin that is lowest in ωB97M-V, which is the main method, and a saddle has the molecule's. ωB97M(2) is a double hybrid, which can fail badly for a partly filled d shell.", "CCSD(T)": "On restricted Hartree–Fock orbitals, in x2c-TZVPPall, plus MP2's change on going to x2c-QZVPPall with added diffuse functions. Hf to Hg instead have cc-pwCVTZ-PP and cc-pwCVQZ-PP, with core potentials. The valence is correlated, with any shells just under it. It isn't extrapolated to a complete basis.", "plane_waves": "Four functionals that are used on metals' surfaces are shown for comparison, and enter no rate. They are PAW single points on the same structures and spins, with 10 Å or more between periodic images, and cutoffs centred on 510 or 570 eV. RPBE has no dispersion, and optB88-vdW is close kin to rev-vdW-DF2, so their agreement shows little.", "thermal_terms": "An ideal gas of rigid rotors with unscaled harmonic vibrations, in one conformer. The entropy of modes under about 100 cm⁻¹ is damped by Grimme's formula. All the methods share these terms, and the spin–orbit shift.", "charges_and_bond_orders": "Intrinsic charges come from the DFT code's own form of intrinsic atomic orbitals, and bond orders are Wiberg–Mayer indices in similar orbitals.", "rates": "A channel with a saddle has transition-state theory's rate, with no tunnelling. One without is a rough ceiling, as no path was calculated: the equilibrium constant, times the rate at which its products would rejoin at every collision of hard spheres 5 Å across. That ceiling and kT/h cap every channel. A barrier to rejoining, a change of spin or the need to line up can make the real rate lower by powers of ten. Each is then slowed to 100 Pa of N2 by Lindemann and Hinshelwood's formula, with strong collisions and harmonic states. They're forward rates alone, and an error of 10 kJ/mol changes one 8-fold at 300 °C. The shared entropies' error can be tenfold too, and isn't in the spread."}, "check_against_measurements": "A check on 9 measured activation energies (of β-hydride elimination from alkyls of B, Al and Ga, and of the decay of SiH4, Si2H6 and GeH4) missed its marks, as only 5 gave a saddle in PBE0. With ωB97M-V added for such saddles, 9 of the same cases give one, and ωB97M-V is off by a mean of 10 kJ/mol (6.3%), and most on Si2H6, whose saddle lies under its products. Its changes between like molecules are 83% off, and too few are clear for a verdict. On 36 measured main-group bond enthalpies (nearly all to H, halogens or alkyls, and none of them to Ga or In), ωB97M-V is off by a mean of 10 kJ/mol (3.1%), and passes the marks that were set beforehand. On 19 measured enthalpies of splitting dimers (halides of Li, Na, K, Al, Ga, In, Sn and Fe, and Al2Me6), ωB97M-V is off by a mean of 5 kJ/mol (3.1%), and passes the marks that were set beforehand. Its cases on iron's chlorides hadn't all given a value. Those had too few cases like this molecule's fastest channel to check it. Against 5 measured rates of silanes' and aluminium alkyls' eliminations at high pressure, the rates were off by a mean factor of 18.1 in ωB97M-V, 19.8 in PBE0-D3(BJ) and 86.0 in r²SCAN-D4. As free-energy barriers, in ωB97M-V, 8 differences between them of over 0.2 eV (0.68 on average) were 29% off, and 100% had the right sign. So ωB97M-V missed our pass mark (tenfold, with differences under 50% off and 85% right in sign). No transition metal's rate was checked, nor the slowing at low pressure.", "searched": {"starts_of_the_molecule": 16, "channels_ranked_by_the_learned_potential": 2, "saddles_sought": 1, "saddles_that_it_found": 1}, "doubts": ["These are the rates of the route through single BH3 alone, and neither the vapour's rate nor a ceiling on it: at 300 °C it's mostly oligomers, which may decompose far faster by themselves.", "The splitting of B2H6 isn't counted as decomposition. In ωB97M-V, under 0.1% of the formula units in 10 Pa are single BH3 at 100 °C, and 12.3% at 400 °C. The total lacks their reactions with each other, and the oligomers' own channels.", "Some of these results are doubtful; see the notes after them."], "channels": [{"reaction": "BH3 → BH + H2", "how": "H and H join and leave the same B", "products_less_the_molecule": {"enthalpy_at_298_K_kJ_per_mol": {"ωB97M-V": 353.9, "PBE0-D3(BJ)": 372.6, "r²SCAN-D4": 368.8, "ωB97M(2)": 358.5, "CCSD(T)": 335.6}, "agreement": "They agree on its sign, and span 37 kJ/mol, or 10% of ωB97M-V's.", "the_same_in_plane_waves": {"rev-vdW-DF2": 353.6, "r²SCAN+rVV10": 368.2, "optB88-vdW": 352.3, "RPBE": 346.3}, "PBE0-D3(BJ)_entropy_at_298_K_and_1_bar_J_per_mol_K": 114}, "saddle": {"notes": "It's the lowest of 16 tries with the learned potential, refined in ωB97M-V. It was followed downhill to both sides in ωB97M-V. PBE0-D3(BJ) gave no saddle, so for this barrier the molecule's structure and vibrations are ωB97M-V's too.", "over_the_molecule": {"enthalpy_at_298_K_kJ_per_mol": {"ωB97M-V": 354.2, "PBE0-D3(BJ)": 360.4, "r²SCAN-D4": 356.9, "ωB97M(2)": 362.4, "CCSD(T)": 343.7}, "agreement": "They agree on its sign, and span 19 kJ/mol, or 5% of ωB97M-V's.", "the_same_in_plane_waves": {"rev-vdW-DF2": 345.2, "r²SCAN+rVV10": 355.9, "optB88-vdW": 347.6, "RPBE": 340.2}, "ωB97M-V_entropy_at_298_K_and_1_bar_J_per_mol_K": 23}, "in_ωB97M-V": {"imaginary_wavenumber_cm⁻¹": 246, "breaking": [{"bond": "B–H", "length_Å": 2.023, "PBE0_order": 0.23}, {"bond": "B–H", "length_Å": 1.808, "PBE0_order": 0.22}], "forming": [{"bond": "H–H", "length_Å": 0.77, "PBE0_order": 0.77}], "atoms_Å": "B 0.000 0.000 0.000; H 1.723 -0.327 -1.008; H -0.230 -0.854 -0.853; H 1.742 0.197 -0.443"}}, "forward_rate_at_300_°C": {"log10_per_s_in_100_Pa_of_N2": {"ωB97M-V": -21.5, "PBE0-D3(BJ)": -22.4, "r²SCAN-D4": -22.1, "ωB97M(2)": -22.2, "CCSD(T)": -20.6}, "in_ωB97M-V": {"at_high_pressure": {"log10_per_s": -17.9, "Arrhenius_energy_kJ_per_mol": 361, "log10_of_the_prefactor_per_s": 14.9}, "log10_of_the_share_of_10_Pa_of_this_reactant_that_this_step_alone_would_split_at_equilibrium": -11.1}}}, {"reaction": "BH3 → BH2 + H", "how": "a covalent bond breaks", "products_less_the_molecule": {"enthalpy_at_298_K_kJ_per_mol": {"ωB97M-V": 444.8, "PBE0-D3(BJ)": 423.9, "r²SCAN-D4": 421.3, "ωB97M(2)": 441.0, "CCSD(T)": 438.9}, "agreement": "They agree on its sign, and span 23 kJ/mol, or 5% of ωB97M-V's.", "the_same_in_plane_waves": {"rev-vdW-DF2": 434.8, "r²SCAN+rVV10": 420.8, "optB88-vdW": 433.2, "RPBE": 414.7}, "PBE0-D3(BJ)_entropy_at_298_K_and_1_bar_J_per_mol_K": 120}, "ceiling_on_the_forward_rate_at_300_°C": {"log10_per_s_in_100_Pa_of_N2": {"ωB97M-V": -28.8, "PBE0-D3(BJ)": -27.0, "r²SCAN-D4": -26.8, "ωB97M(2)": -28.5, "CCSD(T)": -28.3}, "in_ωB97M-V": {"at_high_pressure": {"log10_per_s": -23.5, "Arrhenius_energy_kJ_per_mol": 447, "log10_of_the_prefactor_per_s": 17.2}, "log10_of_the_share_of_10_Pa_of_this_reactant_that_this_step_alone_would_split_at_equilibrium": -15.0}}}], "oligomers": {"B2H6 → 2 BH3": {"enthalpy_at_298_K_kJ_per_mol": {"ωB97M-V": 165.6, "PBE0-D3(BJ)": 191.4, "r²SCAN-D4": 186.9, "ωB97M(2)": 167.3, "CCSD(T)": 160.9}, "agreement": "They agree on its sign, and span 30 kJ/mol, or 18% of ωB97M-V's.", "the_same_in_plane_waves": {"rev-vdW-DF2": 177.2, "r²SCAN+rVV10": 188.4, "optB88-vdW": 166.3, "RPBE": 166.8}, "PBE0-D3(BJ)_entropy_at_298_K_and_1_bar_J_per_mol_K": 144}, "log10_of_the_share_of_formula_units_that_are_single_in_10_Pa": {"100 °C": {"ωB97M-V": -6.1, "PBE0-D3(BJ)": -7.9, "r²SCAN-D4": -7.6, "ωB97M(2)": -6.2, "CCSD(T)": -5.8}, "200 °C": {"ωB97M-V": -3.6, "PBE0-D3(BJ)": -5.1, "r²SCAN-D4": -4.8, "ωB97M(2)": -3.7, "CCSD(T)": -3.4}, "300 °C": {"ωB97M-V": -2.0, "PBE0-D3(BJ)": -3.2, "r²SCAN-D4": -3.0, "ωB97M(2)": -2.1, "CCSD(T)": -1.8}, "400 °C": {"ωB97M-V": -0.9, "PBE0-D3(BJ)": -1.9, "r²SCAN-D4": -1.7, "ωB97M(2)": -1.0, "CCSD(T)": -0.7}}}, "these_channels_together": {"conditions": "10 Pa of the vapour in 100 Pa of N2. In ωB97M-V at 300 °C the fastest is BH3 → BH + H2, which has the rate of its saddle. The vapour is then mostly oligomers, whose own channels weren't calculated, so this is only the route through the few single molecules, and not the vapour's rate.", "fastest_of_them_at_300_°C": "the same in every method", "log10_of_the_forward_rate_by_way_of_single_molecules_per_s": {"100 °C": {"ωB97M-V": -44.9, "PBE0-D3(BJ)": -48.2, "r²SCAN-D4": -47.4, "ωB97M(2)": -46.1, "CCSD(T)": -43.2}, "200 °C": {"ωB97M-V": -31.9, "PBE0-D3(BJ)": -34.6, "r²SCAN-D4": -33.9, "ωB97M(2)": -32.9, "CCSD(T)": -30.6}, "300 °C": {"ωB97M-V": -23.5, "PBE0-D3(BJ)": -25.7, "r²SCAN-D4": -25.1, "ωB97M(2)": -24.3, "CCSD(T)": -22.4}, "400 °C": {"ωB97M-V": -17.6, "PBE0-D3(BJ)": -19.4, "r²SCAN-D4": -19.0, "ωB97M(2)": -18.2, "CCSD(T)": -16.6}}, "spread_across_methods_in_powers_of_ten": {"100 °C": 5.1, "200 °C": 4.0, "300 °C": 3.3, "400 °C": 2.8}, "°C_at_which_the_forward_rate_by_way_of_single_molecules_reaches_0.01_per_s": {"ωB97M-V": "over 800", "PBE0-D3(BJ)": "over 800", "r²SCAN-D4": "over 800", "ωB97M(2)": "over 800", "CCSD(T)": "over 800"}, "°C_at_which_BH3 → BH + H2_alone_would_split_1%_of_10_Pa_of_its_reactant_at_equilibrium": {"ωB97M-V": "over 800", "PBE0-D3(BJ)": "over 800", "r²SCAN-D4": "over 800", "ωB97M(2)": "over 800", "CCSD(T)": "over 800"}}, "species": [{"species": "BH3", "spin_in_ωB97M-V": "singlet", "in_PBE0-D3(BJ)": {"bond_lengths_Å": {"B–H": [1.19]}, "dipole_moment_D": 0.0, "highest_filled_level_eV": -9.92, "orbital_gap_eV": 7.95, "zero_point_energy_kJ_per_mol": 68.7, "entropy_at_298_K_J_per_mol_K": 188, "atoms_Å": "B 0.000 0.000 0.000; H 0.849 -0.327 -0.771; H -1.114 -0.405 -0.132; H 0.265 0.732 0.903"}}, {"species": "B2H6", "spin_in_ωB97M-V": "singlet", "in_PBE0-D3(BJ)": {"ligands": [{"ligand": "H", "count": 4, "distances_Å": {"B–H": [1.19]}, "summed_bond_order": 0.98, "intrinsic_charge_e": 0.05}, {"ligand": "H, bridging", "count": 2, "distances_Å": {"B–H": [1.314, 1.314]}, "summed_bond_order": 0.94, "intrinsic_charge_e": 0.17}], "distances_from_the_first_centre_to_the_others_Å": [1.746], "first_centre's_charge_e": {"intrinsic": -0.27, "Bader": 1.82}, "atoms_Å": "B 0.000 0.000 0.000; H -0.392 0.966 -0.573; H -0.936 -0.416 0.823; H 0.443 -0.937 -0.584; B -0.077 -0.043 1.744; H -0.521 0.895 2.327; H 0.314 -1.008 2.318; H 0.860 0.371 0.921"}}, {"species": "BH2", "spin_in_ωB97M-V": "doublet", "in_PBE0-D3(BJ)": {"bond_lengths_Å": {"B–H": [1.19]}, "atoms_Å": "B 0.000 0.000 0.000; H 0.501 0.488 -0.963; H -0.273 -1.138 0.217"}}, {"species": "H", "spin_in_ωB97M-V": "doublet"}, {"species": "BH", "spin_in_ωB97M-V": "singlet", "in_PBE0-D3(BJ)": {"bond_lengths_Å": {"B–H": [1.23]}, "atoms_Å": "B 0.000 0.000 0.000; H -0.683 1.010 -0.189"}}, {"species": "H2", "spin_in_ωB97M-V": "singlet", "in_PBE0-D3(BJ)": {"bond_lengths_Å": {"H–H": [0.74]}, "atoms_Å": "H 0.000 0.000 0.000; H -0.017 0.678 -0.309"}}], "relaxed_again_in_plane_waves": {"method": "From the same search, relaxed in rev-vdW-DF2 with the spin held, and with vibrations by finite differences. Its entropy is harmonic, at 1 bar, with softer modes raised to 50 cm⁻¹.", "species": [{"species": "BH3", "in_rev-vdW-DF2": {"spin": "singlet", "entropy_at_298_K_J_per_mol_K": 188, "wavenumbers_cm⁻¹_(imaginary_as_negative)": "1129 1164 1164 2498 2629 2630"}}, {"species": "B2H6", "in_rev-vdW-DF2": {"spin": "singlet", "entropy_at_298_K_J_per_mol_K": 233, "wavenumbers_cm⁻¹_(imaginary_as_negative)": "325 792 828 877 892 914 957 959 1156 1160 1668 1831 1975 2131 2540 2552 2628 2643"}}]}, "notes_on_the_results": {"doubts": ["The DFT code warned of BH in r²SCAN-D4 (unstable start), so that method's value is less sure."]}, "run_times": ["search over shapes, conformers and spins, with the learned potential OrbMol-v2, 5 runs (2 to 8 atoms): 8 to 26 s each on 4 vCPUs (AMD EPYC, Intel Xeon).", "rev-vdW-DF2 relaxations and vibrations in plane waves, in the DFT code, 2 runs (4 to 8 atoms): 115 to 232 s each on 8 vCPUs (AMD EPYC).", "single points in four functionals in plane waves, in the DFT code, 12 runs (1 to 8 atoms): 44 to 416 s each on 8 vCPUs (AMD EPYC).", "PBE0-D3(BJ) relaxations and vibrations, in the DFT code, 6 runs (1 to 8 atoms): 3 to 16 s each on 4 vCPUs (AMD EPYC).", "single points in four functionals, with PBE0's charges and bond orders, in the DFT code, 8 runs (1 to 8 atoms): 4 to 14 s each on 4 vCPUs (AMD EPYC).", "survey of the ways to fall apart, with the learned potential OrbMol-v2 (4 atoms): 14 s on 4 vCPUs (Intel Xeon).", "CCSD(T) in a triple-zeta basis, and MP2 in a quadruple-zeta one, in the DFT code, 8 runs (1 to 8 atoms): 2 to 6 s each on 4 vCPUs (AMD EPYC).", "search for a saddle point, with the learned potential OrbMol-v2 (4 atoms): 32 s on 4 vCPUs (AMD EPYC).", "PBE0-D3(BJ) saddle search and vibrations, in the DFT code (4 atoms): 32 s on 4 vCPUs (AMD EPYC).", "ωB97M-V saddle search, relaxations and vibrations, in the DFT code (4 atoms): 26 s on 4 vCPUs (AMD EPYC)."]}